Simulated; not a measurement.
{"conductor": "Ru (hcp)", "grain_boundary": "asymmetric 25° boundary (-2 2 0 5)/(-1 1 0 1)", "series": ["Asymmetric high-angle grain boundaries in Ru (hcp)"], "method_of_the_energies": "Plane-wave PAW DFT in our DFT code, at 0 K, without vibrations or spin–orbit coupling. The periodic cell has 264 atoms, and two boundaries about 15 Å apart, which an inversion makes alike. r²SCAN relaxed its atoms (to 0.015 eV/Å, on a coarser mesh, and without the program's test for saddles) and its third vector. The energies are single points on a mesh of 16 k-points in the whole zone, in a single layer along the normal, with a Gaussian smearing of 0.15 eV extrapolated to none, and with the search for lower electronic states on. Those in PBEsol and RPBE are on r²SCAN's structures, scaled evenly to each method's own bulk volume. The plane waves fade out smoothly around 450 eV in r²SCAN, 450 eV in PBEsol and 450 eV in RPBE. The boundary's energy is the excess over the perfect crystal, strained as each grain is, on the same k-points in the plane, so that much of their error cancels.", "method_of_the_resistance": "Landauer transmission at zero bias between two semi-infinite perfect crystals, from plane-wave PAW DFT in our DFT code, in r²SCAN, PBEsol and LAK (the meta-GGA of Lebeda, Aschebrock and Kümmel), all on one structure. The junction's potential comes from a slab of 393 atoms, with about 15 Å or more of each crystal, k-points that span 38 Å or more, a Gaussian smearing of 0.1 eV and no search for lower electronic states. Each crystal's potential comes from a bulk run of its own. The plane waves fade out smoothly around 450 eV in r²SCAN, 360 eV in PBEsol and 570 eV in LAK. The conductance per area, G, is averaged over the electrons' energies at 300 K, with the atoms at rest, and is summed over 50 inequivalent k-points in r²SCAN, on a fixed mesh of 12×8. With G₁ and G₂ the perfect crystals' ballistic conductances, the specific resistance is 1/G − (1/G₁ + 1/G₂)/2, a formula that takes the arriving electrons' directions to be randomised. 1 fΩ m² is 10⁻¹⁵ Ω m². The junction is one boundary of the periodic cell, cut midway to the next on each side, and not relaxed again. The program's second, refined self-consistent run was left out.", "structure_found_by": "Learned potentials only proposed the structures. 2 independent searches, and one more from their best, made 2,298 trials on the learned NEP89 and PET-MAD-XS, many with annealing, that varied the grains' slide and the boundary's number of atoms. The learned PET-MAD ranked the best. r²SCAN relaxed 5 candidates, and this is the lowest that ended soundly, as the relaxation's mesh ranked them. No larger repeat was tried, and the search kept the boundary to a layer about 10 Å thick.", "tests": "These tests began from our usual meshes, which have a single layer of k-points along the normal. We tested one randomly drawn high-angle boundary in each of nine conductors, in r²SCAN. Grains about 1.7 times as thick changed the energy by at most 3%. Outside MoSi2, they changed the resistance by 4% in Cu and by under 2% in the rest. In six, 18 Å of each crystal in place of 11, and a finer sum over k-points, each changed the resistance by under 1%. MoSi2's changed by 7% with a longer slab and by 2% with a finer sum. Searches twice as long, from other seeds, changed the energy by at most 1.9% for eight boundaries in elemental metals and eight in compounds, but two of their resistances by 5 and 9%. For one boundary each in CoAl, RhAl, IrAl, NiSi and NiSi2, 22 Å of each crystal in place of 15 changed the resistance by at most 0.4%, though a crystal's potential had strayed by up to 0.5 eV. On 15 ordered grain boundaries in 11 conductors, 25 Å of each crystal in the slab changed the resistance by at most 0.5%. As a second code, SIESTA with TBtrans repeated 21 of our smaller general boundaries and faults in PBEsol, on the same structures and by the same formula. Of those, 9 had guests, and all were drawn at random. Our DFT code's whole resistance differed from SIESTA's by a median 0.9%, and by at most 19%.", "lab_check": "This method missed its lab check. As a share of what measured polycrystals show for each boundary crossed, which is itself uncertain by up to twofold, the median resistance of three to five clean general boundaries was about 110% in Al, 30% in Cu and 30% in Ni. Against less certain measurements it was about 110% in Ag, 50% in Au and 90% in Mo. In Zn the search gave too few boundaries to compare. Earlier studies by this method missed too, as real boundaries in bulk metals resisted more than the calculated ones. These energies haven't been compared with measurements.", "geometry": {"chosen": "At random, from the boundaries with unlike planes on the two sides that fit a small periodic cell, are turned by over 15° and lie over 10° from a symmetric one. It stands for a general boundary, but isn't a draw from a real film's.", "lower grain": {"plane": "(-2 2 0 5)", "along_x": "[-1 -1 2 0]"}, "upper grain": {"plane": "(-1 1 0 1)", "along_x": "[-1 -1 2 0]"}, "disorientation_deg": 25, "that_smallest_equivalent_rotation's_axis_from_the_boundary's_normal_deg": 90, "largest_strain_of_either_grain_in_the_plane_percent": 0.37, "r²SCAN_lattice_constants_A": [2.704, 2.704, 4.262]}, "energy_J_m2": {"r²SCAN": 1.49, "PBEsol": 1.58, "RPBE": 1.36}, "resistance": {"r²SCAN": {"specific_resistance_fOhm_m2": 0.639, "conductance_per_fOhm_m2": 0.8112, "perfect_crystal's_ballistic_conductance_per_fOhm_m2": {"lower grain": 1.74, "upper grain": 1.63}, "percent_of_channels_reflected": {"lower grain": 53.4, "upper grain": 50.2}, "percent_that_must_reflect_for_want_of_a_channel_at_the_same_wavevector_of_this_cell": {"lower grain": 7.0, "upper grain": 1.0}, "change_in_the_resistance_on_every_other_k_point_percent": -0.1}, "PBEsol": {"specific_resistance_fOhm_m2": 0.645, "conductance_per_fOhm_m2": 0.8046, "perfect_crystal's_ballistic_conductance_per_fOhm_m2": {"lower grain": 1.73, "upper grain": 1.62}, "percent_of_channels_reflected": {"lower grain": 53.5, "upper grain": 50.3}, "percent_that_must_reflect_for_want_of_a_channel_at_the_same_wavevector_of_this_cell": {"lower grain": 7.0, "upper grain": 1.0}, "change_in_the_resistance_on_every_other_k_point_percent": -0.2}, "LAK": {"specific_resistance_fOhm_m2": 0.639, "conductance_per_fOhm_m2": 0.8126, "perfect_crystal's_ballistic_conductance_per_fOhm_m2": {"lower grain": 1.75, "upper grain": 1.64}, "percent_of_channels_reflected": {"lower grain": 53.6, "upper grain": 50.3}, "percent_that_must_reflect_for_want_of_a_channel_at_the_same_wavevector_of_this_cell": {"lower grain": 7.0, "upper grain": 1.0}, "change_in_the_resistance_on_every_other_k_point_percent": -0.1}}, "its_range_across_methods_as_percent_of_their_mean": 0.9, "resistivity_that_one_such_boundary_across_a_line_every_10_nm_would_add_uOhm_cm": {"r²SCAN": 6.39, "PBEsol": 6.45, "LAK": 6.39}, "resistance_over_that_of_a_wall_that_scatters_every_electron_at_random": {"r²SCAN": 1.1, "PBEsol": 1.1, "LAK": 1.1}, "copper_by_the_same_methods": {"of": "the mean of six asymmetric high-angle grain boundaries", "specific_resistance_fOhm_m2": {"r²SCAN": 0.185, "PBEsol": 0.184, "LAK": 0.19}, "this_one's_over_that": {"r²SCAN": 3.5, "PBEsol": 3.5, "LAK": 3.4}}, "another_form_of_this_boundary": {"about": "In r²SCAN, the next form, as the relaxation's mesh ranked them.", "energy_J_m2": 1.64, "specific_resistance_fOhm_m2": 0.683}, "the_boundary": {"about": "In r²SCAN, against the perfect crystal with as many atoms. An atom is disturbed if its dozen or so nearest neighbours lie, as a root mean square, over 0.26 Å from their places on either side.", "repeat's_area_A2": 117.9, "excess_volume_A3_per_A2": 0.19, "disturbed_atoms_per_nm2": 33.1, "thickness_of_their_layer_A": 5.0, "change_in_pairs_within_3.24_A_per_nm2": {"Ru–Ru": -5.1}, "shortest_distances_A": {"Ru–Ru": {"here": 2.46, "in_the_bulk": 2.64}}, "roomiest_hole's_distance_to_its_atoms_A": {"here": 2.09, "in_the_bulk": 1.89}}, "structure": {"repeat_in_the_plane_A": [[8.1123, 0.0, 0.0], [1.3521, 14.5367, 0.0]], "lower_crystal": {"fills_the_heights_below_A": -0.344, "vectors_A": [[-2.7041, 0.0, 0.0], [1.352, -14.5367, 0.0], [0.0, 6.3182, 0.6883]], "atoms_A": [["Ru", 1.352, 1.896, -0.058], ["Ru", 1.352, 4.422, 0.746]]}, "atoms_between_A": [["Ru", 1.352, 1.901, -0.047], ["Ru", 4.056, 1.901, -0.047], ["Ru", 6.76, 1.901, -0.047], ["Ru", 8.113, 12.635, 0.047], ["Ru", 5.409, 12.636, 0.047], ["Ru", 2.704, 12.635, 0.047], ["Ru", 1.351, 8.221, 0.63], ["Ru", 6.759, 8.221, 0.63], ["Ru", 4.055, 8.221, 0.63], ["Ru", 1.353, 4.427, 0.757], ["Ru", 4.057, 4.427, 0.757], ["Ru", 6.761, 4.427, 0.757], ["Ru", 5.408, -0.008, 1.315], ["Ru", 2.704, -0.008, 1.315], ["Ru", -0.001, -0.008, 1.315], ["Ru", 6.762, 10.751, 1.44], ["Ru", 4.058, 10.751, 1.44], ["Ru", 1.354, 10.751, 1.44], ["Ru", 8.113, 6.306, 2.004], ["Ru", 5.409, 6.306, 2.004], ["Ru", 2.705, 6.306, 2.004], ["Ru", 2.705, 2.519, 2.137], ["Ru", 5.409, 2.519, 2.137], ["Ru", 8.113, 2.519, 2.137], ["Ru", 8.112, 12.635, 2.686], ["Ru", 2.704, 12.635, 2.686], ["Ru", 5.408, 12.635, 2.686], ["Ru", 5.408, 8.827, 2.777], ["Ru", 2.704, 8.827, 2.777], ["Ru", 8.112, 8.827, 2.777], ["Ru", 6.759, 4.412, 3.416], ["Ru", 4.055, 4.412, 3.416], ["Ru", 1.351, 4.412, 3.416], ["Ru", 6.762, 0.653, 3.46], ["Ru", 4.057, 0.653, 3.46], ["Ru", 1.353, 0.653, 3.46], ["Ru", 4.056, 10.711, 4.083], ["Ru", 6.76, 10.711, 4.083], ["Ru", 1.352, 10.711, 4.083], ["Ru", 4.058, 6.939, 4.181], ["Ru", 1.354, 6.939, 4.181], ["Ru", 6.762, 6.939, 4.181], ["Ru", 2.705, 2.523, 4.846], ["Ru", 5.409, 2.523, 4.846], ["Ru", 8.113, 2.523, 4.846], ["Ru", 1.355, 13.223, 4.884], ["Ru", 6.763, 13.223, 4.884], ["Ru", 4.059, 13.223, 4.884], ["Ru", 2.704, 8.802, 5.403], ["Ru", 5.409, 8.802, 5.403], ["Ru", 8.113, 8.802, 5.403], ["Ru", 8.113, 4.994, 5.578], ["Ru", 2.705, 4.994, 5.578], ["Ru", 5.409, 4.994, 5.578], ["Ru", 6.761, 0.538, 6.041], ["Ru", 1.353, 0.538, 6.041], ["Ru", 4.057, 0.538, 6.041], ["Ru", 2.707, 11.405, 6.223], ["Ru", 8.115, 11.405, 6.223], ["Ru", 5.411, 11.405, 6.223], ["Ru", 6.76, 6.943, 6.784], ["Ru", 4.056, 6.943, 6.784], ["Ru", 1.352, 6.943, 6.784], ["Ru", 4.057, 3.22, 7.095], ["Ru", 1.353, 3.22, 7.095], ["Ru", 6.761, 3.22, 7.096], ["Ru", 1.355, 13.432, 7.685], ["Ru", 6.763, 13.432, 7.685], ["Ru", 4.059, 13.432, 7.685], ["Ru", 2.706, 8.777, 8.029], ["Ru", 5.41, 8.777, 8.029], ["Ru", 8.115, 8.777, 8.029], ["Ru", 5.409, 5.193, 8.226], ["Ru", 8.113, 5.193, 8.226], ["Ru", 2.705, 5.193, 8.227], ["Ru", 1.354, 10.955, 8.378], ["Ru", 6.762, 10.955, 8.378], ["Ru", 4.058, 10.955, 8.378], ["Ru", 4.059, 1.108, 8.429], ["Ru", 1.355, 1.108, 8.429], ["Ru", 6.764, 1.108, 8.429], ["Ru", 4.059, 7.506, 9.812], ["Ru", 6.763, 7.506, 9.812], ["Ru", 1.355, 7.506, 9.812], ["Ru", 5.412, 2.783, 9.932], ["Ru", 8.116, 2.783, 9.932], ["Ru", 2.708, 2.783, 9.932], ["Ru", 2.707, 12.409, 10.003], ["Ru", 5.411, 12.409, 10.003], ["Ru", 8.115, 12.409, 10.003], ["Ru", 5.411, 0.097, 10.329], ["Ru", 2.707, 0.097, 10.329], ["Ru", 0.003, 0.097, 10.329], ["Ru", 5.41, 9.745, 10.389], ["Ru", 2.706, 9.745, 10.389], ["Ru", 8.115, 9.745, 10.389], ["Ru", 6.763, 4.986, 10.411], ["Ru", 1.354, 4.986, 10.411], ["Ru", 4.059, 4.986, 10.411], ["Ru", 4.058, 1.625, 12.0], ["Ru", 6.762, 1.625, 12.0], ["Ru", 1.354, 1.625, 12.0], ["Ru", 4.058, 11.297, 12.048], ["Ru", 1.354, 11.297, 12.048], ["Ru", 6.763, 11.297, 12.048], ["Ru", 2.706, 6.457, 12.069], ["Ru", 8.114, 6.457, 12.069], ["Ru", 5.41, 6.457, 12.069], ["Ru", 1.355, 8.664, 12.384], ["Ru", 6.763, 8.664, 12.384], ["Ru", 4.059, 8.664, 12.384], ["Ru", 8.115, 3.828, 12.394], ["Ru", 5.41, 3.828, 12.394], ["Ru", 2.706, 3.828, 12.394], ["Ru", 2.707, 13.529, 12.413], ["Ru", 5.411, 13.529, 12.413], ["Ru", 8.115, 13.529, 12.413], ["Ru", 8.114, 0.479, 14.092], ["Ru", 2.706, 0.479, 14.092], ["Ru", 5.41, 0.479, 14.092], ["Ru", 2.706, 10.157, 14.101], ["Ru", 5.41, 10.157, 14.101], ["Ru", 8.114, 10.157, 14.101], ["Ru", 6.762, 5.321, 14.102], ["Ru", 4.058, 5.321, 14.102], ["Ru", 1.354, 5.321, 14.102], ["Ru", 6.762, 2.707, 14.438], ["Ru", 1.354, 2.707, 14.438], ["Ru", 4.058, 2.707, 14.438], ["Ru", 1.354, 12.399, 14.442], ["Ru", 6.762, 12.399, 14.442], ["Ru", 4.058, 12.399, 14.442], ["Ru", 5.41, 7.553, 14.469], ["Ru", 8.114, 7.553, 14.469], ["Ru", 2.706, 7.553, 14.469]], "upper_crystal": {"fills_the_heights_above_A": 15.3, "vectors_A": [[-2.7041, 0.0, 0.0], [-1.3521, -4.8456, 0.0], [-1.3521, -1.1227, 2.055]], "atoms_A": [["Ru", 5.41, 7.554, 14.443], ["Ru", 5.41, 10.163, 14.101]]}}, "run_times": ["r²SCAN relaxation of the bulk, in our DFT code (2 atoms): 11 s on 16 vCPUs (AMD EPYC).", "r²SCAN relaxation of the two strained crystals, in our DFT code (2 atoms): 30 s on one H100.", "search for the boundary's low forms, on the learned potentials NEP89, PET-MAD-XS and PET-MAD, 3 runs: 2,227 to 2,364 s each on 32 vCPUs (AMD EPYC).", "r²SCAN relaxation of a form of the boundary, in our DFT code, 4 runs (264 to 276 atoms): 144 to 304 s each on 32 vCPUs (AMD EPYC, AMD EPYC 9755, Intel Xeon).", "r²SCAN single points of the grains' perfect crystals, in our DFT code, 2 runs (2 atoms): 19 to 62 s each on 16 vCPUs (AMD EPYC 9755, Intel Xeon Platinum 8259CL).", "r²SCAN relaxation of a form of the boundary, in our DFT code (276 atoms): 15 s on one H100.", "r²SCAN single point of the bicrystal, in our DFT code, in which at least one calculation stopped for want of memory, 2 runs: 4,306 to 5,552 s each on 32 vCPUs (AMD EPYC 9755).", "r²SCAN single point of the bicrystal, in our DFT code, 2 runs (264 to 270 atoms): 107 to 129 s each on one H100.", "PBEsol relaxation of the bulk, in our DFT code (2 atoms): 8 s on 16 vCPUs (AMD EPYC).", "PBEsol single point of the bicrystal, in our DFT code (264 atoms): 1,827 s on 32 vCPUs (AMD EPYC).", "PBEsol single points of the grains' perfect crystals, in our DFT code (2 atoms): 51 s on 16 vCPUs (AMD EPYC).", "RPBE relaxation of the bulk, in our DFT code (2 atoms): 9 s on 16 vCPUs (AMD EPYC).", "RPBE single point of the bicrystal, in our DFT code (264 atoms): 3,073 s on 32 vCPUs (Intel Xeon).", "RPBE single points of the grains' perfect crystals, in our DFT code (2 atoms): 37 s on 16 vCPUs (Intel Xeon 6975P-C).", "r²SCAN transmission in our DFT code, 2 runs (393 to 402 atoms): 347 to 348 s each on one H100.", "PBEsol transmission in our DFT code (393 atoms): 316 s on one H100.", "LAK transmission in our DFT code (393 atoms): 624 s on one H100."]}